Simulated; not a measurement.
{"material": "amorphous SiO₂/largely crystalline HfO₂ with an oxide layer of 75% Po and 25% Dy", "family": "dipole layers between amorphous silica and largely crystalline hafnia", "design": {"dopant": "Dy", "codopant": "Po", "share": 75}, "added_cations_1e14_per_cm2": {"Dy": 1.81, "Po": 5.44}, "method": "Learned potentials made this structure. NEP89 quenched the two films, and PET-MAD relaxed them, and then, with every mass set to 25 u, melted the middle of the stack at 5000 K, held it at 3200 K for 4.5 ps, cooled it to 1400 K in 9 ps and then to 100 K, and relaxed it. r²SCAN in our DFT code at 500 eV (PAW, Γ point, dipole correction) then relaxed it for up to 12 steps, towards 0.12 eV/Å. Atoms tagged 0 stayed where the potentials put them, and those tagged 2 moved as one body. The undoped stacks' and crystalline oxides' values were calculated beforehand in our DFT code, with the same PAW files. A threshold shift is the vacuum step of a blank, which is the same stack with a layer of HfO₂, less this stack's. The learned potential is poor for open 4f shells, so it melted Y in place of Dy, and only the DFT relaxation tells the two apart. There Dy is trivalent, with its 4f electrons held in the core, so their levels are left out of the gap.", "check_against_measurements": "This method missed its check: for six elements, differences between mean shifts were 0.32 V off, where 0.25 was allowed and predicting no change gives 0.44. That supports a large change's direction, and not its size. The other quantities are unchecked. Measured with Dy alone, in other stacks: about −0.25 V from a 1 nm cap, of which an unknown share reached the interface (Van Elshocht et al., Journal of Vacuum Science and Technology B 27, 209, 2009). No measured shift was compared for Po.", "limits": "There is no silicon channel, gate metal or fixed charge, and the layer was put at the interface by hand. The potentials have no explicit long-range electrostatics. PET-MAD's energies favour large dipoles more than r²SCAN's do, so it probably exaggerates differences between layers. The slab's free faces can set its gap. The melt's height is fixed by an assumed volume for each oxide, which the added thickness mostly repeats.", "note": "This is one small glass. Its step scatters from glass to glass by 0.6 to 1.2 V, depending on the layer, so only the mean of many is a prediction. A state's shares are as our DFT code divides it among the atoms, and another division would give other shares.", "caution": "Some of these results are doubtful; see the notes after them.", "zero_of_the_shifts": "The blank only adds HfO₂ to HfO₂, which should shift nothing, yet its vacuum step lies 0.26 ± 0.05 V from that of the stack with no layer, for an unknown cause. So the zero of these shifts is unsure by about that much, and those from the blank were mostly more negative than the measured ones.", "threshold_shift_of_all_cells_V": {"mean": -0.756, "standard_error": 0.068, "cells": 127, "mean_from_the_stack_with_no_layer": -0.495}, "r2SCAN": {"vacuum_step_hafnia_less_silica_eV": -1.04, "slab_gap_eV": 3.26, "highest_filled_state_shares": {"O": 0.95, "Si": 0.0, "Hf": 0.05, "Po": 0.0, "Dy": 0.0}, "lowest_empty_state_shares": {"O": 0.47, "Si": 0.05, "Hf": 0.0, "Po": 0.48, "Dy": 0.01}, "threshold_shift_V": -0.641, "largest_force_left_eV_per_angstrom": 0.32, "dopants": {"Dy": {"effective_coordination_number": 5.8, "oxygen_bond_angstrom": 2.27, "share_of_its_oxygens_on_Si": 0.09, "share_of_its_oxygens_on_Hf": 0.82}, "Po": {"effective_coordination_number": 3.91, "oxygen_bond_angstrom": 2.097, "share_of_its_oxygens_on_Si": 0.48, "share_of_its_oxygens_on_Hf": 0.38}}, "Si_O_Si_bridges": 42, "oxygens_on_one_Si": 12, "O_O_bonds": 0}, "structure_from_the_learned_potentials": {"cell_angstrom": [10.5, 10.5, 30.0], "elements": "O O Si O O Si O Si Si O O O Si O O O O O O O O O O Si O O O O O Si Si O Si Si O O O O Si O O O O Si Si O Si Si Si O O Si Si O Si O O O Si O O O Si O Si O O Si O O O Si O O Hf O O O Hf O Hf O O O O O O Hf O O Hf O O O O O Hf O Hf O Hf O Hf O Hf Hf O Hf Hf Hf O Hf O O Hf O O Hf O Hf O Hf O O O O O O O O Hf Hf O Hf O O O O Hf O Hf O O O O Po O O O Dy Po O Po Dy Po O O Po O Po O O O O O O O", "tags": "10111001000001111011110001100110010111100010001010000010110100100001101012122121121112211211112112221122221222212121212211221221111211122221121211111111111111111111111", "positions_angstrom": [[7.956, 9.012, 11.777], [4.267, 9.809, 9.048], [1.925, 2.552, 10.627], [8.731, 1.025, 11.811], [9.336, 9.882, 13.902], [1.011, 0.326, 7.0], [6.202, 9.382, 7.127], [4.785, 9.708, 16.235], [4.406, 6.244, 7.469], [1.91, 1.123, 5.899], [3.037, 5.492, 7.86], [6.726, 3.792, 5.44], [10.164, 8.204, 6.888], [1.151, 6.603, 10.336], [6.476, 3.388, 14.891], [9.758, 3.859, 16.58], [0.407, 2.009, 10.692], [7.624, 4.59, 7.858], [2.378, 9.264, 10.624], [9.752, 0.857, 16.879], [2.378, 2.925, 12.114], [2.86, 1.323, 10.144], [8.337, 10.475, 8.118], [10.288, 6.881, 9.429], [7.386, 8.302, 9.166], [1.971, 3.838, 9.628], [3.582, 9.707, 15.117], [5.408, 3.419, 7.721], [9.9, 5.67, 8.423], [1.53, 9.267, 11.976], [2.605, 0.306, 14.444], [10.489, 1.35, 7.706], [3.357, 1.663, 6.426], [1.967, 6.443, 11.765], [8.288, 2.269, 6.786], [1.278, 5.29, 12.673], [3.635, 6.343, 11.634], [5.893, 5.189, 12.802], [7.671, 7.831, 10.67], [9.252, 4.658, 5.936], [2.946, 2.609, 7.707], [0.332, 9.541, 6.275], [0.004, 9.587, 11.57], [2.288, 4.052, 8.035], [7.985, 3.82, 6.468], [8.599, 2.178, 9.422], [9.338, 2.269, 10.891], [4.647, 9.438, 7.507], [2.833, 10.343, 9.532], [0.233, 6.815, 6.253], [1.908, 10.267, 8.225], [6.268, 4.406, 8.711], [8.918, 1.454, 8.024], [4.84, 5.424, 6.103], [3.583, 2.847, 13.178], [10.433, 8.205, 8.502], [1.68, 7.802, 12.643], [6.331, 3.9, 10.23], [7.622, 9.087, 7.781], [9.06, 6.981, 10.536], [4.16, 0.255, 6.654], [5.475, 5.844, 8.678], [9.133, 10.029, 12.293], [4.175, 7.852, 7.26], [10.364, 5.351, 6.891], [8.543, 8.26, 6.728], [1.026, 4.237, 7.034], [5.163, 6.6, 12.234], [6.246, 9.614, 15.514], [4.233, 2.712, 5.51], [3.39, 1.69, 14.312], [5.255, 3.833, 6.125], [5.182, 7.451, 13.606], [6.573, 0.787, 24.5], [6.917, 2.522, 20.45], [6.576, 4.286, 24.51], [1.322, 0.785, 24.501], [8.026, 0.813, 20.69], [2.617, 9.527, 24.132], [7.908, 4.274, 20.493], [6.803, 6.057, 20.382], [9.343, 2.535, 22.741], [5.453, 0.8, 20.914], [5.481, 9.552, 19.056], [5.406, 4.191, 20.838], [9.014, 7.787, 24.553], [6.621, 6.033, 22.548], [4.341, 4.165, 19.057], [8.086, 6.248, 18.787], [6.618, 9.537, 22.543], [1.445, 6.075, 20.405], [0.196, 0.812, 20.827], [2.702, 7.698, 20.489], [5.459, 7.791, 20.886], [6.622, 2.543, 22.546], [7.985, 7.794, 20.762], [4.166, 0.74, 19.258], [1.37, 6.031, 22.548], [2.62, 2.531, 24.134], [6.574, 7.788, 24.502], [6.871, 9.543, 20.469], [4.455, 8.307, 17.001], [7.869, 9.533, 24.127], [4.09, 9.529, 22.741], [10.456, 0.785, 23.027], [7.87, 2.533, 24.131], [8.214, 9.547, 18.879], [7.87, 6.034, 24.134], [2.618, 6.028, 24.136], [10.455, 7.784, 23.028], [3.763, 7.781, 24.559], [10.139, 9.672, 15.76], [3.768, 4.279, 24.56], [0.98, 8.278, 16.184], [5.204, 7.781, 23.031], [0.165, 7.83, 20.906], [4.092, 6.031, 22.748], [9.414, 0.725, 19.157], [1.321, 7.78, 24.504], [10.459, 4.284, 23.031], [2.709, 4.5, 20.222], [1.579, 9.551, 20.379], [9.014, 0.781, 24.552], [9.341, 9.535, 22.735], [5.538, 2.433, 18.95], [3.762, 0.776, 24.554], [1.372, 2.541, 22.547], [3.031, 2.474, 18.824], [0.252, 4.272, 20.852], [2.836, 6.519, 18.038], [4.231, 7.891, 19.121], [5.209, 4.283, 23.035], [0.564, 2.949, 14.412], [1.606, 2.584, 20.368], [0.188, 9.52, 18.899], [4.094, 2.533, 22.747], [1.368, 9.532, 22.545], [9.018, 4.282, 24.554], [5.204, 0.781, 23.029], [5.246, 6.042, 19.022], [9.344, 7.82, 19.262], [1.325, 4.284, 24.509], [8.673, 8.415, 16.13], [9.342, 6.034, 22.744], [2.702, 0.816, 20.709], [6.713, 3.382, 12.193], [1.282, 0.461, 15.36], [1.439, 5.379, 15.7], [6.303, 7.114, 11.179], [9.379, 4.397, 18.844], [0.059, 4.873, 14.32], [3.687, 4.201, 14.029], [7.263, 8.02, 14.64], [6.422, 2.226, 16.924], [0.69, 2.408, 16.539], [2.117, 10.351, 12.987], [0.177, 6.226, 18.888], [5.274, 4.99, 15.211], [8.046, 2.314, 18.567], [2.61, 7.11, 16.126], [4.823, 0.629, 17.046], [4.883, 2.443, 12.287], [7.046, 6.271, 15.582], [2.968, 9.617, 18.875], [8.937, 3.629, 11.639], [0.265, 2.44, 18.818], [5.024, 3.968, 17.048]]}, "structure_after_r2SCAN": {"cell_angstrom": [10.5, 10.5, 30.0], "elements": "O O Si O O Si O Si Si O O O Si O O O O O O O O O O Si O O O O O Si Si O Si Si O O O O Si O O O O Si Si O Si Si Si O O Si Si O Si O O O Si O O O Si O Si O O Si O O O Si O O Hf O O O Hf O Hf O O O O O O Hf O O Hf O O O O O Hf O Hf O Hf O Hf O Hf Hf O Hf Hf Hf O Hf O O Hf O O Hf O Hf O Hf O O O O O O O O Hf Hf O Hf O O O O Hf O Hf O O O O Po O O O Dy Po O Po Dy Po O O Po O Po O O O O O O O", "tags": "10111001000001111011110001100110010111100010001010000010110100100001101012122121121112211211112112221122221222212121212211221221111211122221121211111111111111111111111", "positions_angstrom": [[7.846, 8.939, 11.777], [4.267, 9.809, 9.048], [1.86, 2.547, 10.585], [8.696, 0.933, 11.795], [9.239, 9.688, 13.875], [1.011, 0.326, 7.0], [6.202, 9.382, 7.127], [4.415, 9.484, 15.796], [4.406, 6.244, 7.469], [1.91, 1.123, 5.899], [3.037, 5.492, 7.86], [6.726, 3.792, 5.44], [10.164, 8.204, 6.888], [1.157, 6.645, 10.283], [6.346, 3.336, 14.511], [9.188, 3.755, 15.918], [0.37, 1.94, 10.658], [7.624, 4.59, 7.858], [2.344, 9.307, 10.609], [9.306, 0.881, 16.3], [2.248, 3.056, 12.043], [2.86, 1.353, 10.138], [8.337, 10.475, 8.118], [10.288, 6.881, 9.429], [7.386, 8.302, 9.166], [1.899, 3.835, 9.597], [3.501, 9.687, 14.458], [5.408, 3.419, 7.721], [9.9, 5.67, 8.423], [1.414, 9.285, 11.901], [2.388, 0.328, 14.27], [10.489, 1.35, 7.706], [3.357, 1.663, 6.426], [1.905, 6.464, 11.731], [8.288, 2.269, 6.786], [1.121, 5.381, 12.626], [3.567, 6.31, 11.562], [5.798, 5.071, 12.595], [7.642, 7.775, 10.64], [9.252, 4.658, 5.936], [2.946, 2.609, 7.707], [0.332, 9.541, 6.275], [-0.132, 9.416, 11.457], [2.288, 4.052, 8.035], [7.985, 3.82, 6.468], [8.599, 2.178, 9.422], [9.31, 2.202, 10.916], [4.647, 9.438, 7.507], [2.835, 10.368, 9.525], [0.233, 6.815, 6.253], [1.908, 10.267, 8.225], [6.268, 4.406, 8.711], [8.918, 1.454, 8.024], [4.84, 5.424, 6.103], [3.389, 2.93, 13.154], [10.433, 8.205, 8.502], [1.703, 7.855, 12.596], [6.297, 3.827, 10.19], [7.622, 9.087, 7.781], [9.038, 6.936, 10.523], [4.16, 0.255, 6.654], [5.475, 5.844, 8.678], [9.07, 9.92, 12.278], [4.175, 7.852, 7.26], [10.364, 5.351, 6.891], [8.543, 8.26, 6.728], [1.026, 4.237, 7.034], [5.112, 6.529, 12.094], [6.006, 9.379, 15.444], [4.233, 2.712, 5.51], [3.034, 1.812, 14.278], [5.255, 3.833, 6.125], [5.18, 7.341, 13.482], [5.86, 0.73, 23.821], [6.23, 2.477, 19.817], [5.863, 4.229, 23.831], [0.609, 0.728, 23.821], [7.347, 0.798, 20.05], [1.904, 9.47, 23.452], [7.243, 4.218, 19.825], [6.178, 6.001, 19.735], [8.63, 2.478, 22.062], [4.766, 0.712, 20.251], [4.853, 9.433, 18.41], [4.716, 4.133, 20.171], [8.302, 7.73, 23.873], [5.908, 5.976, 21.869], [3.682, 4.15, 18.405], [7.412, 6.147, 18.056], [5.905, 9.48, 21.864], [0.736, 5.999, 19.739], [-0.495, 0.643, 20.13], [2.014, 7.595, 19.809], [4.778, 7.716, 20.242], [5.909, 2.486, 21.867], [7.314, 7.727, 19.989], [3.509, 0.66, 18.612], [0.657, 5.974, 21.869], [1.907, 2.474, 23.455], [5.861, 7.731, 23.822], [6.237, 9.493, 19.818], [3.875, 8.074, 16.411], [7.156, 9.476, 23.448], [3.377, 9.472, 22.062], [9.743, 0.728, 22.348], [7.157, 2.476, 23.452], [7.613, 9.566, 18.26], [7.157, 5.976, 23.454], [1.906, 5.971, 23.457], [9.742, 7.726, 22.348], [3.05, 7.724, 23.879], [10.116, 9.501, 15.843], [3.055, 4.222, 23.881], [0.836, 7.945, 15.59], [4.491, 7.724, 22.351], [-0.527, 7.823, 20.143], [3.379, 5.974, 22.068], [8.747, 0.722, 18.511], [0.609, 7.723, 23.824], [9.746, 4.227, 22.352], [2.042, 4.419, 19.626], [0.903, 9.462, 19.698], [8.302, 0.724, 23.872], [8.628, 9.478, 22.056], [4.862, 2.331, 18.332], [3.05, 0.718, 23.875], [0.659, 2.484, 21.868], [2.372, 2.433, 18.127], [-0.444, 4.243, 20.177], [2.375, 6.084, 17.462], [3.594, 7.776, 18.522], [4.496, 4.226, 22.355], [0.123, 2.706, 13.92], [0.989, 2.569, 19.737], [-0.35, 9.473, 17.981], [3.382, 2.476, 22.068], [0.655, 9.475, 21.865], [8.305, 4.225, 23.875], [4.491, 0.724, 22.349], [4.692, 5.983, 18.37], [8.64, 7.721, 18.404], [0.612, 4.226, 23.83], [8.531, 8.231, 16.155], [8.63, 5.977, 22.065], [2.006, 0.759, 20.017], [6.524, 3.214, 12.142], [1.215, 0.281, 15.379], [0.873, 4.999, 15.364], [6.272, 7.03, 11.073], [8.718, 4.339, 18.168], [-0.459, 4.6, 13.848], [3.591, 4.323, 13.932], [7.259, 8.027, 14.509], [5.854, 2.048, 16.384], [0.227, 2.395, 16.069], [1.724, 10.544, 12.833], [-0.463, 6.154, 18.163], [5.334, 5.072, 14.926], [7.42, 2.272, 17.926], [2.216, 6.563, 15.506], [4.274, 0.457, 16.512], [4.69, 2.38, 12.333], [7.302, 6.075, 14.987], [2.34, 9.505, 18.24], [8.908, 3.537, 11.735], [-0.374, 2.446, 18.242], [4.699, 3.917, 16.531]]}, "notes_on_the_results": {"known_limit": "Where our DFT code holds a lanthanide's 4f shell in the core, it uses pslibrary's PAW files with an added f projector. That projector was set by agreement with VASP, so a repeat in VASP isn't wholly independent. "}, "run_times": ["melt and quench of 2 cells with the learned potential PET-MAD, 64 runs (167 atoms): 2,096 to 4,806 s each on 4 vCPUs (AMD EPYC, Intel Xeon).", "r²SCAN relaxation in our DFT code, 128 runs (167 atoms): 538 to 2,374 s each on 16 vCPUs (AMD EPYC, Intel Xeon).", "HSE06 single point in our DFT code, 4 runs (167 atoms): 766 to 1,958 s each on 16 vCPUs (AMD EPYC, Intel Xeon)."]}